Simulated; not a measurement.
{"formula": "SrCaO2", "space_group": "R-3m", "property": "dielectric response", "method": {"name": "r²SCAN perturbation theory, at 0 K", "program": "dft", "known_error": "In our tests against measurements, in r²SCAN, electronic permittivities of main-group and closed-shell compounds were typically 4% too high (65 crystals), and static ones under 20 were 4% off (85, mostly measured at room temperature)."}, "notes": ["The indices and the reflectance, at normal incidence, hold well below the gap and above the vibrations, and the polarisability is by Clausius and Mossotti's relation.", "Tensors have x along a and y in the plane of a and b, and a Born tensor is that of the atom at its site's listed position, with a row for each direction of the field.", "The listed frequencies are harmonic, at Γ and transverse, with each degenerate set given once. Stability away from Γ wasn't calculated.", "The remaining notes are on the crystal's structure and ground state.", "The gap in r²SCAN is typically 20 to 30% too narrow, by our tests."], "caution": "The crystal's structure or ground state is in some doubt; see the notes after the results.", "structure": {"cell": {"a": 3.517, "c": 17.289}, "sites": [["Sr", "3a", 0, 0, 0], ["Ca", "3b", 0, 0, 0.5], ["O", "6c", 0, 0, 0.2452]], "relaxed_in": "r²SCAN", "starting_structure": "a calculated one from the Alexandria database"}, "values": {"static_permittivity": 15.8, "electronic_permittivity": 3.54, "ionic_permittivity": 12.3, "refractive_index": 1.88, "principal_refractive_indices": [1.881, 1.881, 1.881], "birefringence": 0.0, "reflectance_below_the_gap": 0.094, "electronic_polarisability_Å3_per_formula_unit": 6.75, "static_permittivity_tensor": [[15.9, 0, 0], [0, 15.9, 0], [0, 0, 15.7]], "electronic_permittivity_tensor": [[3.54, 0, 0], [0, 3.54, 0], [0, 0, 3.54]], "born_charges_e": [{"site": "Sr", "mean": 2.43, "tensor": [[2.41, 0, 0], [0, 2.41, 0], [0, 0, 2.47]]}, {"site": "Ca", "mean": 2.33, "tensor": [[2.34, 0, 0], [0, 2.34, 0], [0, 0, 2.31]]}, {"site": "O", "mean": -2.38, "tensor": [[-2.37, 0, 0], [0, -2.37, 0], [0, 0, -2.39]]}], "infrared_active_frequencies_cm-1": [140, 236, 242, 314], "permittivity_that_each_adds": [0.02, 3.62, 8.21, 0.42], "other_optical_frequencies_cm-1": [292, 457], "highest_polar_longitudinal_frequency_cm-1": 520}, "ground_state": {"method": "r²SCAN", "program": "dft", "energy_above_hull_meV_per_atom": 28, "magnetic_order": "none"}, "notes_on_the_results": {"notes": ["Of the 12.3 that the ions add to the mean permittivity, 8.21 comes from the vibration at 242 cm⁻¹ (kinetic energy 77% O and 17% Ca) and 3.62 from that at 236 cm⁻¹ (75% O and 25% Sr). The polar vibrations' mean frequency, weighted by what each adds and taken over inverse squares, is 242 cm⁻¹.", "The lowest optical vibration's kinetic energy is 58% Ca and 39% Sr, and the highest one's 100% O.", "The structure's symmetry forbids piezoelectricity.", "The remaining notes are on the crystal's structure and ground state.", "Learned potentials relaxed some other structures of this formula and put them higher, and DFT didn't calculate them, so one may still be lower."]}, "run_times": {"this_property": ["r²SCAN DFPT Γ-point phonons, permittivity and Born charges with their ground state (4 atoms, 196 k-points, further k-points of its own for the field's response): 17 s on 4 vCPUs (AMD EPYC)."]}}